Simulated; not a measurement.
{"formula": "Sc2HBr3", "space_group": "C2/m", "property": "band gap", "method": {"name": "HSE06, without phonons or spin–orbit coupling", "program": "dft", "known_error": "In our tests HSE06 and r²SCAN disagreed on which magnets are half-metals, as on Co₂MnSi and Co₂FeSi, and we have no test of one spin's gap against measurement."}, "notes": ["HSE06 exaggerates a metal's splitting of the spins, and can make a half-metal of one that really has no such gap, or no moments.", "The calculation keeps the crystal's symmetry, so it could miss a gap that needs orbitals or charges to order, or atoms to pair.", "The remaining notes are on the crystal's structure and ground state.", "Without a U, r²SCAN+rVV10 can turn an insulating oxide or halide with moments into a metal.", "r²SCAN+rVV10 can give a metal moments that are too large, or that the real one lacks, and can choose the wrong order."], "caution": "The crystal's structure or ground state is in some doubt; see the notes after the results.", "values": {"band_gap_eV": 0.0, "gap_of_one_spin_eV": 1.55, "sizes_of_the_largest_moments_within_atomic_spheres_μB": {"Sc": 0.27}}, "structure": {"cell": {"a": 16.661, "b": 3.604, "c": 9.919, "beta": 109.35}, "sites": [["Sc", "4i", 0.0816, 0, 0.2641], ["Sc", "4i", 0.4203, 0, 0.0301], ["H", "4i", 0.4532, 0, 0.8492], ["Br", "4i", 0.0823, 0, 0.7607], ["Br", "4i", 0.1987, 0, 0.134], ["Br", "4i", 0.3598, 0, 0.5327]], "relaxed_in": "r²SCAN+rVV10", "starting_structure": "a calculated one from the Alexandria database"}, "ground_state": {"method": "r²SCAN+rVV10", "program": "dft", "energy_above_hull_meV_per_atom": 64, "band_gap_eV": 0.0, "magnetic_order": "ferromagnetic", "kind_of_order_is_decided_in_this_method": false}, "notes_on_the_results": {"notes": ["The valence and conduction bands overlap, by at least 0.66 eV.", "It is a half-metal in HSE06: the minority spin has a gap of 1.55 eV, with the Fermi level about 1.2 eV above the gap's lower edge.", "In r²SCAN+rVV10 it is a half-metal too.", "The remaining notes are on the crystal's structure and ground state.", "The magnetic order is undecided, since the lowest states are too close to rank with confidence."]}, "run_times": {"this_property": ["HSE06 single point with band energies (12 atoms, 60 k-points, bands at 11 k-points, spin-polarised): 29 s on 16 vCPUs (AMD EPYC)."]}}